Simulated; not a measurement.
{"formula": "Y3Rh", "space_group": "Pnma", "property": "electric field gradients and quadrupole couplings", "method": {"name": "r²SCAN", "program": "dft", "known_error": "In our tests on 74 crystals, none a known magnet or with a U, 83 quadrupole couplings lay typically 10% from the measured ones, but small ones can be far off, and in four salts with nearly degenerate d orbitals Fe's Mössbauer splittings were mostly 1.6 to 3 times too large."}, "notes": ["The gradients are for atoms at rest. Vzz is the tensor's principal value of largest size. A site's number counts its element's sites in the structure's order.", "The gradients are those of the magnetic state, whose order, uneven filling of the orbitals or slight distortion can give a site a gradient or an asymmetry that the structure's symmetry forbids. Where it makes a site's atoms differ, the largest is given."], "caution": "Some of these results are doubtful; see the notes after them.", "structure": {"cell": {"a": 7.149, "b": 9.6, "c": 6.356}, "sites": [["Y", "4c", 0.0391, 0.25, 0.1406], ["Y", "8d", 0.1725, 0.0652, 0.675], ["Rh", "4c", 0.3808, 0.25, 0.944]], "relaxed_in": "r²SCAN", "starting_structure": "a guess, made by putting other elements into another crystal's structure, and relaxing or resizing it with learned potentials"}, "values": {"sites": {"Y1": {"Vzz_1e21_V_per_m2": -4.59, "asymmetry": 0.44}, "Y2": {"Vzz_1e21_V_per_m2": 3.84, "asymmetry": 0.7}, "Rh": {"Vzz_1e21_V_per_m2": 10.2, "asymmetry": 0.49, "Vzz_axis": "along a"}}}, "ground_state": {"method": "r²SCAN", "program": "dft", "energy_above_hull_meV_per_atom": 0, "magnetic_order": "ferromagnetic"}, "notes_on_the_results": {"notes": ["By Löwdin's projections, Rh's d orbitals hold 8.48 electrons, and dxy + dx²−y² − (dxz + dyz)/2 − dz² is +0.01, with z along the axis of Vzz. These counts move charge from anions to cations, so they compare only between sites with like neighbours, and to about 0.03 electron. A positive imbalance makes Vzz more positive, but uneven p orbitals, which aren't counted, often outweigh it.", "At Y1 and Y2, a coarser mesh of k-points may change the gradient by up to a quarter, or by 0.04 × 10²¹ V/m² where it is small.", "The remaining notes are on the crystal's structure and ground state.", "The crystal's relaxation began in space group P2_12_12_1 with 16 atoms in the primitive cell, and ended within 0.03 Å of the higher symmetry of space group Pnma.", "DFT often gives a metal weak moments that the real one lacks, so this one's may not be real."]}, "run_times": {"this_property": ["r²SCAN single point with electric field gradients, 2 runs (16 atoms, spin-polarised): 98 s (240 k-points) and 1.8 min (448 k-points) on 16 vCPUs.", "r²SCAN single point (16 atoms, 240 k-points, spin-polarised): 47 s on 16 vCPUs (AMD EPYC).", "Together these used 67 vCPU-minutes."]}}